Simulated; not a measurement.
{"formula": "Tl2Zn3RhF12", "space_group": "C2/m", "property": "Bader charges", "method": {"name": "r²SCAN, with Bader's analysis of the density", "program": "our DFT code", "known_error": "In our tests on over 100 crystals, our DFT code's and VASP's mean charges of an element differed by 0.01 e in the median, and by about 0.3 e at most, in perchlorates, where our DFT code's match a calculation with all the electrons."}, "notes": ["Sites are numbered by element in the order of the structure's list, and are given only where an element's atoms differ by 0.05 e or more.", "A Bader charge is not an oxidation state: in a salt it's usually smaller, and in an alloy it also counts how the atoms share the space.", "Our own script averages the atoms' charges, and gives any maximum of the density on a bond between two like atoms of a non-metal or metalloid to those atoms.", "The values leave out spin–orbit coupling.", "The remaining notes are on the crystal's structure and ground state.", "The magnetic orders were compared without spin–orbit coupling, which is strong on Rh, and can change which is lowest.", "r²SCAN can choose the wrong magnetic order, or give one to a crystal that really has none."], "caution": "The crystal's structure or ground state is in some doubt; see the notes after the results.", "structure": {"cell": {"a": 12.601, "b": 7.316, "c": 7.549, "beta": 124.15}, "sites": [["Tl", "4i", 0.3636, 0, 0.7158], ["Zn", "2a", 0, 0, 0], ["Zn", "4e", 0.25, 0.25, 0], ["Rh", "2c", 0, 0, 0.5], ["F", "4i", 0.07, 0, 0.3262], ["F", "4i", 0.3194, 0, 0.0459], ["F", "8j", 0.1228, 0.1849, 0.6673], ["F", "8j", 0.1262, 0.196, 0.0727]], "relaxed_in": "r²SCAN", "starting_structure": "a calculated one from the Alexandria database"}, "values": {"mean_charges_e": {"Tl": 0.9, "Zn": 1.54, "Rh": 2.01, "F": -0.7}, "charges_of_unlike_sites_e": {"F1": -0.66, "F2": -0.77, "F3": -0.62, "F4": -0.77}, "mean_basin_volumes_Å3": {"Tl": 34.4, "Zn": 8.6, "Rh": 10.6, "F": 14.6}}, "ground_state": {"method": "r²SCAN", "program": "our DFT code", "energy_above_hull_meV_per_atom": 51, "magnetic_order": "ferromagnetic", "kind_of_order_is_decided_in_this_method": false}, "notes_on_the_results": {"notes": ["The basins leave out 3% of the cell, where the density is under 0.001 electrons per bohr³.", "The remaining notes are on the crystal's structure and ground state.", "The crystal's relaxation moved far from the starting structure.", "The crystal's relaxation began in space group R-3m with 18 atoms in the primitive cell, and didn't keep that symmetry.", "The magnetic order is undecided, since the lowest states are too close to rank with confidence.", "Without a U, the gap in r²SCAN of a compound with moments on an open d shell can be several times too narrow."]}, "run_times": {"this_property": ["Our DFT code, r²SCAN single point with Bader charges (18 atoms, 5×5×5 k-mesh, spin-polarised): 23 s on 16 vCPUs (AMD EPYC)."]}}